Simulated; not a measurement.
{"formula": "Ba2YGaTe5", "space_group": "Cmc2_1", "property": "an insulator's quasiparticle gap, as photoemission measures it", "method": {"name": "G₀W₀, starting from the crystal as relaxed in r²SCAN+rVV10", "program": "dft", "settings": {"start": "PBE"}, "as_run": ["G₀W₀ from PBE, by the DFT code, on the structure that r²SCAN+rVV10 relaxed in the DFT code, with the screening's full dependence on frequency and without spin–orbit coupling or phonons."], "by_quantity": ["band gap, least direct gap: G₀W₀ from PBE"], "in_general": "One step of many-body perturbation theory corrects a starting functional's band edges for screened exchange and correlation. Excitons, phonons and spin–orbit coupling, which usually lower absorption edges, are left out. Started from r²SCAN it averaged 0.1 eV above 24 simple solids' measured gaps, and started from HSE06 0.3, scattering by 0.2. From r²SCAN, shallow filled d levels left gaps too narrow, by 1.4 eV in CuCl and 0.5 in ZnO, probably partly because our basis is incomplete. The DFT code calculates the quasiparticle levels. Our own scripts extrapolate them in plane waves and k-points, interpolate the corrections onto the crystal's denser bands, and for heavy atoms may estimate spin–orbit coupling from its effect in r²SCAN.", "caveats": ["One step of GW depends on its start. From PBE it usually leaves gaps too narrow, most with shallow filled d levels, or where it more than doubles PBE's gap."]}, "notes": ["G₀W₀ from PBE, by the DFT code, on the structure that r²SCAN+rVV10 relaxed in the DFT code, with the screening's full dependence on frequency and without spin–orbit coupling or phonons."], "structure": {"cell": {"a": 4.467, "b": 20.16, "c": 14.149}, "sites": [["Ba", "4a", 0, 0.1215, 0], ["Ba", "4a", 0, 0.1268, 0.3612], ["Y", "4a", 0, 0.204, 0.6625], ["Ga", "4a", 0, 0.4405, 0.2609], ["Te", "4a", 0, 0.0439, 0.653], ["Te", "4a", 0, 0.2969, 0.0175], ["Te", "4a", 0, 0.3126, 0.3168], ["Te", "4a", 0, 0.3518, 0.6795], ["Te", "4a", 0, 0.4984, 0.9207]], "relaxed_in": "r²SCAN+rVV10", "starting_structure": "a measured one from the Crystallography Open Database"}, "values": {"band_gap_by_G₀W₀_from_PBE_in_eV": 1.25, "least_direct_gap_by_G₀W₀_from_PBE_in_eV": 1.25, "excess_of_the_least_direct_gap_over_the_band_gap_by_G₀W₀_from_PBE_in_eV": 0}, "notes_on_the_results": {"notes": ["Band gap by G₀W₀: 1.25 eV, direct, at Γ.", "In PBE, G₀W₀'s two edge states lie 0.44 eV apart. With bare exact exchange in place of PBE's exchange and correlation they would lie 5.3 eV apart, so screening takes back 4.0 eV. The quasiparticles' weights Z are 0.75 at the top and 0.76 at the bottom.", "Convergence: 48 k-points, with the screening and the empty bands cut off at 100 eV, give an unconverged 1.17 eV. Extrapolating the mesh, from 24 and 48 points, changes that by +0.04 eV. Extrapolating the basis, by runs with harder PAW files and cutoffs of up to 260 eV on a coarser mesh, and by a remainder that is fitted to higher cutoffs in small cells, changes it by +0.05 eV. The numerical error is about ±0.06 eV, mostly from the basis.", "Spin–orbit coupling narrows r²SCAN's gap by 0.23 eV."], "on_the_method": {"caveats": ["The numerical error is about ±0.06 eV, mostly from the basis."], "uncertainty_of_the_calculation": {"band gap": "0.06 eV"}}}, "run_times": {"this_calculation": ["G₀W₀@PBE quasiparticle energies with their ground state, 3 runs (18 atoms): from 9.6 min (5 k-points, 1,571 bands, 100 eV screening cutoff) to 33 min (10 k-points, 1,571 bands, 100 eV screening cutoff) on 16 vCPUs (Intel Xeon), summing to 55 min.", "G₀W₀@PBE quasiparticle energies with their ground state (18 atoms, 3 k-points, 1,571 bands, 100 eV screening cutoff): 20 min on 4 vCPUs (Intel Xeon).", "G₀W₀@PBE quasiparticle energies with their ground state, 4 runs (18 atoms): from 12 min (3 k-points, 3,198 bands, 165 eV screening cutoff) to 3.1 h (48 k-points, 1,571 bands, 100 eV screening cutoff) on 60 vCPUs (AMD EPYC), summing to 5.3 h.", "r²SCAN+rVV10 single point with band energies, 3 runs (18 atoms, 40 k-points): from 11 s (bands at 3 k-points) to 23 s (bands at 5 k-points) on 16 vCPUs, summing to 55 s.", "r²SCAN single point (18 atoms, 20 k-points): 29 s on 4 vCPUs (AMD EPYC).", "r²SCAN single point (18 atoms, 81 k-points): 22 s on 16 vCPUs (AMD EPYC).", "r²SCAN single point with band energies, 2 runs (18 atoms, 40 k-points): 23 s (bands at 16 k-points) and 54 s (bands at 66 k-points) on 16 vCPUs (AMD EPYC).", "r²SCAN single point with band energies (18 atoms, 40 k-points, bands at 1 k-point): 81 s on 4 vCPUs (Intel Xeon).", "r²SCAN+SOC single point with band energies (18 atoms, 24 k-points, with a search for the band edges over many further k-points): 57 s on 16 vCPUs (AMD EPYC).", "Together these used 334 vCPU-hours."]}}